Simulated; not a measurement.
{"formula": "Ba3SiO5", "space_group": "P-43m", "property": "Pockels effect", "method": {"name": "r²SCAN perturbation theory for χ⁽²⁾, the Raman tensors, the Born charges and the vibrations at Γ, in a clamped cell at 0 K and at low optical frequency", "program": "The DFT code, with our own scripts for combining those by Veithen, Gonze and Ghosez's formula", "known_error": "In our tests on ten bulk crystals with gaps over 1.5 eV in r²SCAN, a main entry was typically 16% from the measured one and 0.6 to 1.3 times it, but three or four times off against films of AlN and GaN, and other entries were rougher."}, "notes": ["r is in Voigt's notation, with x, y and z along a, b and c. Symmetry gives the entries that aren't listed, and all change sign in the inverted crystal.", "Each largest value is over all polarisations of the light and directions of the field. The field's sense, which isn't given, is the one that makes r positive, and its parts' signs follow that.", "A field E changes the refractive index n by −n³rE/2.", "A direction in square brackets is a lattice vector's.", "The remaining notes are on the crystal's structure and ground state.", "The gap in r²SCAN is typically 20 to 30% too narrow, by our tests."], "values": {"largest_r_pm_per_V": 5.1, "largest_n3r_pm_per_V": 30.8, "largest_n3r_over_the_permittivity_along_the_field_pm_per_V": 2.08, "of_the_largest_r": {"light_polarised": "along [111]", "field": "along [111]", "electrons_part_pm_per_V": 2.16, "ions_part_pm_per_V": 2.94, "clamped_permittivity_along_the_field": 14.8, "vibrations_that_give_most": [{"frequency_cm-1": 166, "part_pm_per_V": 3.12, "kinetic_energy": "55% on O, 30% on Ba and 15% on Si"}, {"frequency_cm-1": 202, "part_pm_per_V": -0.56, "kinetic_energy": "95% on O"}]}, "r_pm_per_V": {"r41": -4.42}, "electrons_parts_pm_per_V": {"r41": -1.87}, "ions_parts_pm_per_V": {"r41": -2.55}, "refractive_index": 1.82}, "structure": {"cell": {"a": 5.488}, "sites": [["Ba", "3c", 0, 0.5, 0.5], ["Si", "1a", 0, 0, 0], ["O", "1b", 0.5, 0.5, 0.5], ["O", "4e", 0.173, 0.173, 0.173]], "relaxed_in": "r²SCAN", "starting_structure": "a calculated one from the Open Quantum Materials Database"}, "ground_state": {"method": "r²SCAN", "program": "dft", "energy_above_hull_meV_per_atom": 89, "magnetic_order": "none"}, "notes_on_the_results": {"notes": ["The electrons' response keeps r²SCAN's own gap, which is about 3.5 eV on its k-mesh, though a mesh can miss the band edges. The cell is clamped, as above its acoustic resonances, so the part that a piezoelectric strain adds is left out.", "The product n³r is largest for about the same light and field as r.", "The ratio of n³r to the clamped permittivity along the field is largest for about the same light and field as r.", "The remaining notes are on the crystal's structure and ground state.", "The crystal lies 89 meV per atom above another structure of this formula, a measured one (COD 2106454) in space group I4/mcm."]}, "run_times": {"this_property": ["r²SCAN DFPT Raman tensors and χ⁽²⁾ with their ground state (9 atoms, 3×3×3 k-mesh, 4×4×4 k-mesh for the density and further k-points of its own for the field's response): 20 s on 16 vCPUs (AMD EPYC).", "r²SCAN DFPT Γ-point phonons, permittivity and Born charges with their ground state (9 atoms, 54 k-points, further k-points of its own for the field's response): 43 s on 4 vCPUs (AMD EPYC).", "Together these used 8.2 vCPU-minutes."]}}